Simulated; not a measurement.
{"formula": "Ta2B", "space_group": "I4/mcm", "property": "orbital make-up of the electronic states", "method": {"name": "r²SCAN, with Löwdin's projections of the states", "program": "our DFT code", "known_error": "In our tests on 61 crystals, our DFT code and VASP agreed within 0.05 eV on a centre and 1 point on a share nine times in ten, but another choice of orbitals often changes a share by 10 to 60% of itself, and typically moves a centre by 0.1 eV, or by 0.3 for an early metal's d and 0.7 for a metal's p."}, "notes": ["Our DFT code projects the states on free atoms' orbitals, made orthogonal by Löwdin's method, and our own script averages over energy, so counts and shares are approximate.", "A shell's centre is the mean energy of the middle 80% of its filled states, over all its element's atoms, and its marks are the means around their 10% and 90% points. Its count includes its share of the bonds, so a formally empty shell has one too.", "Energies are from the Fermi level, and states are counted down to −17 eV. A shell may have gaps between its marks, so its centre is a mean and needn't be a level. Weight in a distant band can pull a mark far out, and the centre too.", "Densities of states are of both spins, and are converged to about 5%, except beside narrow peaks and in dips. Those at the Fermi level are averaged over about 0.1 eV, so beside a steep edge they take in its tail.", "The rest of the states lies in shells that aren't named, such as most elements' outer s, or in no orbital, as between the atoms. Most metals' empty p shells aren't projected on, so their neighbours' counts and shares take in part of that weight.", "These states are calculated without spin–orbit coupling, which would split Ta 5d."], "structure": {"cell": {"a": 5.789, "c": 4.862}, "sites": [["Ta", "8h", 0.1667, 0.6667, 0], ["B", "4a", 0, 0, 0.25]], "relaxed_in": "r²SCAN", "starting_structure": "a measured one from the Crystallography Open Database"}, "values": {"filled_shells": {"Ta 5d": {"electrons_per_atom": 3.9, "centre_eV": -2.65, "lower_mark_eV": -5.9, "upper_mark_eV": -0.8}, "B 2p": {"electrons_per_atom": 2.6, "centre_eV": -3.46, "lower_mark_eV": -6.8, "upper_mark_eV": -1.6}}, "states_at_the_fermi_level_per_eV_per_atom": 0.44, "mean_states_per_eV_per_atom_in_ranges_from_the_fermi_level": {"−1.5 to 0 eV": 0.45, "−0.3 to 0 eV": 0.42, "0 to 0.3 eV": 0.44, "0 to 1.5 eV": 0.41}, "shares_at_the_fermi_level_percent": {"Ta 5d": 86, "B 2p": 5, "the rest": 9}, "states_at_the_fermi_level_per_eV_per_atom_of_its_element": {"Ta 5d": 0.56, "B 2p": 0.067}}, "ground_state": {"method": "r²SCAN", "program": "our DFT code", "energy_above_hull_meV_per_atom": 33, "magnetic_order": "none"}, "notes_on_the_results": {"notes": ["Within 1.5 eV of the Fermi level the density of states, per eV and atom and averaged over about 0.1 eV, is highest (0.71) at the lower end of that range. Within 1.5 eV of the Fermi level it is lowest (0.30) at −0.60 eV."]}, "run_times": {"this_property": ["Our DFT code, r²SCAN single point with density of states (6 atoms, 10×10×10 k-mesh, 18×18×18 k-mesh for the density of states): 6 s on 16 vCPUs (AMD EPYC)."]}}